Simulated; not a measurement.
{"series": "recombinative desorption, as the site's atoms change (reaction: H* + H* → H₂(g); crystal: Ge; face: (001)-2×1; cover of the other sites: none; site: neighbouring atoms of two dimers in one row)", "what_changes": "the site's atoms", "about": "These values are gathered from the members' own records, and the series may have further members that aren't given here. A pair of members is compared in the methods that have both. The methods disagree on it if two put it in opposite orders, each by more than any stated margin, and it's otherwise too close to tell if one is within that margin. Signs are counted likewise. A percentage is null where the mean size is within the margin. Agreement between methods doesn't show that they're right.", "quantities": [{"quantity": "the barrier from the lowest earlier minimum on the surface to the saddle, in eV", "methods_and_checks": ["Plane-wave PAW DFT on slabs in the DFT code, with no zero-point terms. A learned potential proposed the structures, r²SCAN+rVV10 converged them, and any other method is a single point on those. This sort of step missed our check against measurements. Against 6 measured barriers to the desorption of H₂ from Si, Ge and diamond, and of HCl and HBr from Ge, with zero-point terms added and the lowest of our mechanisms for each, r²SCAN+rVV10 was off by 0.33 eV on average (15% of their mean size), and too high in 4. On the same structures the error was 0.34 eV (15%) in HSE06-D3(BJ), 0.43 eV (19%) in rev-vdW-DF2, 0.49 eV (21%) in RPBE. Of 8 differences over 0.3 eV between those cases, r²SCAN+rVV10 had the right sign in 8, and was off by 0.63 eV (39%) on average. Most of the references rest on desorption peaks with an assumed prefactor, and are uncertain by about 15%. The largest misses, on diamond, are each for one mechanism. RPBE has no dispersion term, so can put a state that dispersion binds, as it does a large adsorbed molecule, far too high. The methods' agreement is therefore also counted without it."], "members": [{"member": "at neighbouring atoms of two dimers in one row (Ge–H and Ge–H)", "r²SCAN+rVV10": 1.53, "HSE06-D3(BJ)": 1.61, "rev-vdW-DF2": 1.26, "RPBE": 1.3}, {"member": "at neighbouring atoms of two dimers in one row (Ge–H and Si–H)", "note": "Its own record lists a doubt.", "r²SCAN+rVV10": 1.8, "HSE06-D3(BJ)": 1.81, "rev-vdW-DF2": 1.53, "RPBE": 1.56}, {"member": "at neighbouring atoms of two dimers in one row (Ge–H and Sn–H)", "r²SCAN+rVV10": 1.23, "HSE06-D3(BJ)": 1.33, "rev-vdW-DF2": 1.02, "RPBE": 1.06}], "agreement": {"margin": 0.03, "all methods but RPBE": {"on_each_member's_sign": {"agree": 3, "disagree": 0}, "on_each_pair's_order": {"agree": 3, "disagree": 0}}, "all methods": {"on_each_member's_sign": {"agree": 3, "disagree": 0}, "on_each_pair's_order": {"agree": 3, "disagree": 0}}, "HSE06-D3(BJ) against r²SCAN+rVV10": {"on_each_member's_sign": {"agree": 3, "disagree": 0}, "on_each_pair's_order": {"agree": 3, "disagree": 0}, "mean_difference": 0.0633, "mean_absolute_difference_as_percent_of_the_mean_size": 4.2, "mean_absolute_difference_in_changes_between_members_as_percent_of_their_mean_size": 15.8}, "rev-vdW-DF2 against r²SCAN+rVV10": {"on_each_member's_sign": {"agree": 3, "disagree": 0}, "on_each_pair's_order": {"agree": 3, "disagree": 0}, "mean_difference": -0.25, "mean_absolute_difference_as_percent_of_the_mean_size": 16.4, "mean_absolute_difference_in_changes_between_members_as_percent_of_their_mean_size": 10.5}, "RPBE against r²SCAN+rVV10": {"on_each_member's_sign": {"agree": 3, "disagree": 0}, "on_each_pair's_order": {"agree": 3, "disagree": 0}, "mean_difference": -0.213, "mean_absolute_difference_as_percent_of_the_mean_size": 14.0, "mean_absolute_difference_in_changes_between_members_as_percent_of_their_mean_size": 12.3}}}, {"quantity": "the largest rise on the whole way from the reactants to the products, any desorption included, in eV", "methods_and_checks": ["Plane-wave PAW DFT on slabs in the DFT code, with no zero-point terms. A learned potential proposed the structures, r²SCAN+rVV10 converged them, and any other method is a single point on those. This sort of step missed our check against measurements. Against 6 measured barriers to the desorption of H₂ from Si, Ge and diamond, and of HCl and HBr from Ge, with zero-point terms added and the lowest of our mechanisms for each, r²SCAN+rVV10 was off by 0.33 eV on average (15% of their mean size), and too high in 4. On the same structures the error was 0.34 eV (15%) in HSE06-D3(BJ), 0.43 eV (19%) in rev-vdW-DF2, 0.49 eV (21%) in RPBE. Of 8 differences over 0.3 eV between those cases, r²SCAN+rVV10 had the right sign in 8, and was off by 0.63 eV (39%) on average. Most of the references rest on desorption peaks with an assumed prefactor, and are uncertain by about 15%. The largest misses, on diamond, are each for one mechanism. RPBE has no dispersion term, so can put a state that dispersion binds, as it does a large adsorbed molecule, far too high. The methods' agreement is therefore also counted without it."], "members": [{"member": "at neighbouring atoms of two dimers in one row (Ge–H and Ge–H)", "r²SCAN+rVV10": 1.53, "HSE06-D3(BJ)": 1.61, "rev-vdW-DF2": 1.26, "RPBE": 1.3}, {"member": "at neighbouring atoms of two dimers in one row (Ge–H and Si–H)", "note": "Its own record lists a doubt.", "r²SCAN+rVV10": 1.8, "HSE06-D3(BJ)": 1.81, "rev-vdW-DF2": 1.53, "RPBE": 1.56}, {"member": "at neighbouring atoms of two dimers in one row (Ge–H and Sn–H)", "r²SCAN+rVV10": 1.23, "HSE06-D3(BJ)": 1.33, "rev-vdW-DF2": 1.02, "RPBE": 1.06}], "agreement": {"margin": 0.03, "all methods but RPBE": {"on_each_member's_sign": {"agree": 3, "disagree": 0}, "on_each_pair's_order": {"agree": 3, "disagree": 0}}, "all methods": {"on_each_member's_sign": {"agree": 3, "disagree": 0}, "on_each_pair's_order": {"agree": 3, "disagree": 0}}, "HSE06-D3(BJ) against r²SCAN+rVV10": {"on_each_member's_sign": {"agree": 3, "disagree": 0}, "on_each_pair's_order": {"agree": 3, "disagree": 0}, "mean_difference": 0.0633, "mean_absolute_difference_as_percent_of_the_mean_size": 4.2, "mean_absolute_difference_in_changes_between_members_as_percent_of_their_mean_size": 15.8}, "rev-vdW-DF2 against r²SCAN+rVV10": {"on_each_member's_sign": {"agree": 3, "disagree": 0}, "on_each_pair's_order": {"agree": 3, "disagree": 0}, "mean_difference": -0.25, "mean_absolute_difference_as_percent_of_the_mean_size": 16.4, "mean_absolute_difference_in_changes_between_members_as_percent_of_their_mean_size": 10.5}, "RPBE against r²SCAN+rVV10": {"on_each_member's_sign": {"agree": 3, "disagree": 0}, "on_each_pair's_order": {"agree": 3, "disagree": 0}, "mean_difference": -0.213, "mean_absolute_difference_as_percent_of_the_mean_size": 14.0, "mean_absolute_difference_in_changes_between_members_as_percent_of_their_mean_size": 12.3}}}, {"quantity": "the reaction energy, in eV", "methods_and_checks": ["Plane-wave PAW DFT on slabs in the DFT code, with no zero-point terms. A learned potential proposed the structures, r²SCAN+rVV10 converged them, and any other method is a single point on those. This sort of step missed our check against measurements. Against 6 measured barriers to the desorption of H₂ from Si, Ge and diamond, and of HCl and HBr from Ge, with zero-point terms added and the lowest of our mechanisms for each, r²SCAN+rVV10 was off by 0.33 eV on average (15% of their mean size), and too high in 4. On the same structures the error was 0.34 eV (15%) in HSE06-D3(BJ), 0.43 eV (19%) in rev-vdW-DF2, 0.49 eV (21%) in RPBE. Of 8 differences over 0.3 eV between those cases, r²SCAN+rVV10 had the right sign in 8, and was off by 0.63 eV (39%) on average. Most of the references rest on desorption peaks with an assumed prefactor, and are uncertain by about 15%. The largest misses, on diamond, are each for one mechanism. RPBE has no dispersion term, so can put a state that dispersion binds, as it does a large adsorbed molecule, far too high. The methods' agreement is therefore also counted without it."], "members": [{"member": "at neighbouring atoms of two dimers in one row (Ge–H and Ge–H)", "r²SCAN+rVV10": 1.01, "HSE06-D3(BJ)": 0.96, "rev-vdW-DF2": 0.63, "RPBE": 0.47}, {"member": "at neighbouring atoms of two dimers in one row (Ge–H and Si–H)", "note": "Its own record lists a doubt.", "r²SCAN+rVV10": 1.38, "HSE06-D3(BJ)": 1.3, "rev-vdW-DF2": 1.01, "RPBE": 0.86}, {"member": "at neighbouring atoms of two dimers in one row (Ge–H and Sn–H)", "r²SCAN+rVV10": 0.65, "HSE06-D3(BJ)": 0.61, "rev-vdW-DF2": 0.29, "RPBE": 0.14}], "agreement": {"margin": 0.03, "all methods but RPBE": {"on_each_member's_sign": {"agree": 3, "disagree": 0}, "on_each_pair's_order": {"agree": 3, "disagree": 0}}, "all methods": {"on_each_member's_sign": {"agree": 3, "disagree": 0}, "on_each_pair's_order": {"agree": 3, "disagree": 0}}, "HSE06-D3(BJ) against r²SCAN+rVV10": {"on_each_member's_sign": {"agree": 3, "disagree": 0}, "on_each_pair's_order": {"agree": 3, "disagree": 0}, "mean_difference": -0.0567, "mean_absolute_difference_as_percent_of_the_mean_size": 5.6, "mean_absolute_difference_in_changes_between_members_as_percent_of_their_mean_size": 5.5}, "rev-vdW-DF2 against r²SCAN+rVV10": {"on_each_member's_sign": {"agree": 3, "disagree": 0}, "on_each_pair's_order": {"agree": 3, "disagree": 0}, "mean_difference": -0.37, "mean_absolute_difference_as_percent_of_the_mean_size": 36.5, "mean_absolute_difference_in_changes_between_members_as_percent_of_their_mean_size": 2.7}, "RPBE against r²SCAN+rVV10": {"on_each_member's_sign": {"agree": 3, "disagree": 0}, "on_each_pair's_order": {"agree": 3, "disagree": 0}, "mean_difference": -0.523, "mean_absolute_difference_as_percent_of_the_mean_size": 51.6, "mean_absolute_difference_in_changes_between_members_as_percent_of_their_mean_size": 4.1}}}]}